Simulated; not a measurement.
{"formula": "Ag5PaS5", "space_group": "C2/m", "property": "relaxed structure and formation energy", "method": {"name": "r²SCAN", "program": "dft", "known_error": "On compounds of Pa to Cm in our tests, with or without rVV10, it missed over 50 measured formation enthalpies by 0.07 to 0.08 eV per atom and 147 volumes by 2.2% on average. Its competing phases and elements may have used any of our builds. Put on one zero, their energies agreed within 0.13 meV per atom in nine of ten, but about one magnetic run in fifty ended in another state."}, "notes": ["A learned potential took the relaxation's first steps, and DFT finished it. No distortion of lower symmetry was looked for, except any that an order of spins or orbitals brings, so the crystal may be unstable against one.", "The values with spin–orbit coupling rest on a further run, with no atom moved. All the others leave it out. With Pa to Cm we haven't tested the coupling's effect on the formation energy against measurement, and it can differ much between functionals and between programs.", "The hull is built from a list of measured and predicted phases of these elements, in the same method. Most of those were relaxed by a learned potential and then loosely by DFT, which in a few left the potential's cell as it was.", "In our tests the cohesive energies of 22 transition metals missed by 0.4 eV per atom on average, and a compound carries its elements' errors in proportion.", "In our tests the cohesive energies of Th to Cm missed by up to 1 eV per atom.", "A label such as Ag1 counts that element's sites, in the structure's order.", "The formation energy is relative to fcc Ag, tetragonal Pa and orthorhombic S₈.", "Our list of phases has no other structure of this formula, so none was compared.", "Few compounds of Pa have been made, so a missing competing phase is likelier than usual.", "Protactinium has no stable isotope, so this crystal is radioactive.", "r²SCAN puts Cu's and Ag's filled d levels too high, so such a compound's gap is typically 0.6 to 1.1 eV too narrow, and can close.", "With spin–orbit coupling a gap in r²SCAN is usually too narrow, so it needn't be nearer the real one than the gap without."], "caution": "Some of these results are doubtful; see the notes after them.", "structure": {"cell": {"a": 12.259, "b": 5.406, "c": 8.491, "beta": 126.87}, "sites": [["Ag", "2b", 0, 0.5, 0], ["Ag", "4i", 0.2471, 0, 0.1541], ["Ag", "4i", 0.3221, 0, 0.5836], ["Pa", "2c", 0, 0, 0.5], ["S", "2d", 0, 0.5, 0.5], ["S", "4i", 0.0769, 0, 0.273], ["S", "4i", 0.2553, 0, 0.843]], "relaxed_in": "r²SCAN", "before_relaxation": {"source": "a calculated one from the Alexandria database", "space_group": "C2/m", "cell": {"a": 12.348, "b": 5.397, "c": 8.406, "beta": 120.15}, "sites": [["Ag", "2a", 0, 0, 0], ["Ag", "4i", 0.2973, 0, 0.1717], ["Ag", "4i", 0.3626, 0, 0.6656], ["Pa", "2c", 0, 0, 0.5], ["S", "2d", 0, 0.5, 0.5], ["S", "4i", 0.1309, 0, 0.324], ["S", "4i", 0.2174, 0, 0.8157]]}}, "values": {"formation_energy_eV_per_atom": -0.636, "energy_above_hull_meV_per_atom": 20, "cohesive_energy_eV_per_atom": 3.86, "band_gap_eV": 0.85, "gap_is_direct": false, "least_direct_gap_eV": 0.87, "density_g_per_cm3": 6.87, "volume_Å3_per_atom": 20.46, "magnetic_order": "none", "formation_energy_with_spin_orbit_eV_per_atom": -0.636, "band_gap_with_spin_orbit_eV": 0.67, "least_direct_gap_with_spin_orbit_eV": 0.67, "dimensions_of_bonding": 3, "is_polar": false, "nearest_neighbours_Å": {"Ag–S": 2.44, "Pa–S": 2.6}, "neighbours": {"Ag1": "6 S (2 at 2.44 and 4 at 3.31 Å, the nearest two 180° apart) and 2 Ag at 2.83 Å", "Ag2": "5 S (4 at 2.70 and 1 at 2.81 Å) and 1 Ag at 3.18 Å", "Ag3": "5 S at 2.54 to 2.92 Å and 4 Ag (1 at 2.83, 2 at 3.07 and 1 at 3.18 Å)", "Pa": "6 S (2 at 2.60, 2 at 2.70 and 2 at 2.71 Å) [PaS₆ octahedron, angles 84 to 96°]", "S1": "4 Ag (2 at 2.67 and 2 at 2.70 Å) and 2 Pa at 2.70 Å", "S2": "6 Ag (4 at 2.54 to 2.92 and 2 at 3.31 Å) and 1 Pa at 2.60 Å", "S3": "5 Ag (1 at 2.44, 3 at 2.70 and 1 at 2.77 Å) and 1 Pa at 2.71 Å"}, "shortest_distances_of_other_pairs_Å": {"Ag–Pa": 3.57}, "lowest_mixture_of_other_formulas": [{"formula": "Ag2S", "space_group": "Cmcm", "share_of_atoms": 0.545, "formation_energy_eV_per_atom": -0.125, "structure_is_from": "the Materials Project"}, {"formula": "AgPaS3", "space_group": "Cmcm", "share_of_atoms": 0.455, "formation_energy_eV_per_atom": -1.292, "structure_is_from": "our own calculations"}], "energy_above_that_mixture_meV_per_atom": 20}, "notes_on_the_results": {"notes": ["The crystal's relaxation moved far from the starting structure.", "Through its 6 S, Ag1 shares faces with 2 Ag, edges with 6 Ag, and corners with 10 Ag (Ag–S–Ag 103 to 157°) and 6 Pa. Through its 5 S, Ag2 shares edges with 7 Ag and 2 Pa, and corners with 6 Ag (Ag–S–Ag 103 to 180°) and 2 Pa. Through its 5 S, Ag3 shares a face with 1 Ag, edges with 5 Ag and 3 Pa, and corners with 9 Ag (Ag–S–Ag 107 to 180°). Through its 6 S, Pa shares edges with 10 Ag, and corners with 10 Ag and 2 Pa (Pa–S–Pa 180°).", "No moments survive from a start with parallel spins.", "The band gap is indirect, from the zone-boundary point k = (0.5, 0.5, −0.5) to the zone-boundary point k = (0.5, 0.5, 0). The least direct gap lies at the zone-boundary point k = (0.5, 0.5, −0.5). Here k is in the reciprocal axes of the conventional cell."]}, "run_times": {"relaxation_and_ground_state": ["The learned potential PET-MAD, first guess at the structure, which DFT may not use (11 atoms): 17 s on 4 vCPUs (Intel Xeon).", "r²SCAN single point, 4 runs (11 atoms): from 11 s (60 k-points) to 28 s (180 k-points) on 4 vCPUs (Intel Xeon), summing to 86 s.", "r²SCAN relaxation, 2 runs (11 atoms): 7 s (96 k-points, 2 steps) and 40 s (100 k-points, 14 steps) on 16 vCPUs (Intel Xeon).", "r²SCAN single point with band energies (11 atoms, 108 k-points, bands at 166 k-points): 25 s on 16 vCPUs (Intel Xeon).", "r²SCAN single point with band energies (11 atoms, 108 k-points, bands at 15 k-points): 48 s on 4 vCPUs (Intel Xeon).", "r²SCAN+SOC single point with band energies, 2 runs (11 atoms, 60 k-points): 12 s (with a search for the band edges over many further k-points) and 20 s (bands at 12 k-points) on 16 vCPUs (Intel Xeon).", "Together these used 38 vCPU-minutes."]}}